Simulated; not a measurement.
{"formula": "Y3Ni8Pt", "space_group": "R3m", "property": "relaxed structure and formation energy", "method": {"name": "r²SCAN", "program": "dft", "known_error": "On magnetic metals in our tests, it missed measured formation enthalpies by 0.08 eV per atom and volumes by 2% on average. Its competing phases and elements may have used any of our builds. Put on one zero, their energies agreed within 0.13 meV per atom in nine of ten, but about one magnetic run in fifty ended in another state."}, "notes": ["A learned potential took the relaxation's first steps, and DFT finished it. No distortion of lower symmetry was looked for, except any that an order of spins or orbitals brings, so the crystal may be unstable against one.", "The values with spin–orbit coupling rest on a further run, with no atom moved and the spins started along c. All the others leave it out.", "The hull is built from a list of measured and predicted phases of these elements, in the same method. Most of those were relaxed by a learned potential and then loosely by DFT, which in a few left the potential's cell as it was.", "In our tests the cohesive energies of 22 transition metals missed by 0.4 eV per atom on average, and a compound carries its elements' errors in proportion.", "The states at the Fermi level are averaged over about 0.1 eV.", "A label such as Y1 counts that element's sites, in the structure's order.", "The formation energy is relative to hcp Y (ferromagnetic in r²SCAN, unlike the real metal; the moments lower that metal by about 40 meV per Y atom), ferromagnetic fcc Ni and fcc Pt.", "Our list of phases has no other structure of this formula, so none was compared."], "caution": "Some of these results are doubtful; see the notes after them.", "structure": {"cell": {"a": 4.944, "c": 24.374}, "sites": [["Y", "3a", 0, 0, 0], ["Y", "3a", 0, 0, 0.1309], ["Y", "3a", 0, 0, 0.5189], ["Ni", "3a", 0, 0, 0.3198], ["Ni", "3a", 0, 0, 0.82], ["Ni", "9b", 0.1682, 0.8318, 0.4023], ["Ni", "9b", 0.1687, 0.8313, 0.9037], ["Pt", "3a", 0, 0, 0.6382]], "relaxed_in": "r²SCAN", "before_relaxation": {"source": "a calculated one from the Alexandria database", "space_group": "R3m", "cell": {"a": 4.997, "c": 24.552}, "sites": [["Y", "3a", 0, 0, 0], ["Y", "3a", 0, 0, 0.131], ["Y", "3a", 0, 0, 0.519], ["Ni", "3a", 0, 0, 0.3203], ["Ni", "3a", 0, 0, 0.8202], ["Ni", "9b", 0.1678, 0.8322, 0.4026], ["Ni", "9b", 0.1685, 0.8315, 0.9036], ["Pt", "3a", 0, 0, 0.6384]]}}, "values": {"formation_energy_eV_per_atom": -0.397, "energy_above_hull_meV_per_atom": 93, "cohesive_energy_eV_per_atom": 5.0, "band_gap_eV": 0.0, "states_at_fermi_level_per_eV_per_atom": 0.66, "unenhanced_sommerfeld_coefficient_mJ_per_K2_per_mol_of_atoms": 1.56, "density_g_per_cm3": 8.99, "volume_Å3_per_atom": 14.33, "magnetic_order": "ferromagnetic", "kind_of_order_is_decided_in_this_method": true, "net_moment_μB_per_formula_unit": 1.6, "formation_energy_with_spin_orbit_eV_per_atom": -0.393, "band_gap_with_spin_orbit_eV": 0.0, "states_at_fermi_level_with_spin_orbit_per_eV_per_atom": 0.67, "dimensions_of_bonding": 3, "is_polar": true, "nearest_neighbours_Å": {"Ni–Ni": 2.44, "Ni–Pt": 2.76, "Y–Ni": 2.76}, "neighbours": {"Y1": "12 Ni (3 at 2.76, 3 at 2.87 and 6 at 2.99 Å), 3 Pt at 2.94 Å and 1 Y at 3.19 Å", "Y2": "12 Ni (6 at 2.90, 3 at 2.91 and 3 at 2.95 Å) and 4 Y (3 at 3.15 and 1 at 3.19 Å)", "Y3": "12 Ni (6 at 2.77, 3 at 2.96 and 3 at 3.19 Å), 1 Pt at 2.91 Å and 3 Y at 3.15 Å", "Ni1": "6 Ni (3 at 2.46 and 3 at 2.47 Å), 3 Y at 2.87 Å and 3 Pt at 2.88 Å [icosahedron]", "Ni2": "6 Ni at 2.50 Å and 6 Y (3 at 2.91 and 3 at 2.96 Å) [icosahedron]", "Ni3": "6 Ni at 2.45 to 2.50 Å, 1 Pt at 2.76 Å and 5 Y (2 at 2.90, 2 at 2.99 and 1 at 3.19 Å) [icosahedron]", "Ni4": "6 Ni (2 at 2.44, 1 at 2.46 and 3 at 2.50 Å), 4 Y (1 at 2.76, 2 at 2.77 and 1 at 2.95 Å) and 2 Pt at 2.97 Å [icosahedron]", "Pt": "12 Ni (3 at 2.76, 3 at 2.88 and 6 at 2.97 Å) and 4 Y (1 at 2.91 and 3 at 2.94 Å)"}, "lowest_mixture_of_other_formulas": [{"formula": "Y5Ni19", "space_group": "R-3m", "share_of_atoms": 0.667, "formation_energy_eV_per_atom": -0.325, "structure_is_by_analogy": true}, {"formula": "YNi5", "space_group": "P6/mmm", "share_of_atoms": 0.167, "formation_energy_eV_per_atom": -0.292, "structure_is_from": "the Materials Project"}, {"formula": "YPt", "space_group": "Pnma", "share_of_atoms": 0.167, "formation_energy_eV_per_atom": -1.351, "structure_is_from": "the Materials Project"}], "energy_above_that_mixture_meV_per_atom": 93}, "notes_on_the_results": {"notes": ["DFT often gives a metal weak moments that the real one lacks, so this one's may not be real."]}, "run_times": {"relaxation_and_ground_state": ["The learned potential PET-OMat, first guess at the structure, which DFT may not use (12 atoms): 7 s on 4 vCPUs (AMD EPYC).", "r²SCAN single point, 9 runs (12 atoms): from 16 s (196 k-points, light settings) to 55 s (500 k-points) on 4 vCPUs (Intel Xeon), summing to 6.0 min.", "r²SCAN single point, 2 runs (12 atoms, spin-polarised): 11 s (196 k-points, light settings) and 14 s (500 k-points) on 16 vCPUs (AMD EPYC).", "r²SCAN relaxation (12 atoms, 256 k-points, spin-polarised, 5 steps): 34 s on 16 vCPUs (Intel Xeon).", "r²SCAN single point with band energies (12 atoms, 500 k-points, bands at 150 k-points, spin-polarised): 23 s on 16 vCPUs (AMD EPYC).", "r²SCAN single point with density of states (12 atoms, 108 k-points, 864-point k-mesh for the density of states, spin-polarised): 13 s on 16 vCPUs (AMD EPYC).", "r²SCAN+SOC single point with density of states (12 atoms, 108 k-points, 864-point k-mesh for the density of states): 35 s on 16 vCPUs (AMD EPYC).", "Together these used 59 vCPU-minutes."]}}